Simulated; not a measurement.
{"formula": "Cs2Li3GaSe4", "space_group": "Ibam", "property": "relaxed structure and formation energy", "method": {"name": "r²SCAN+rVV10", "program": "dft"}, "notes": ["A learned potential took the relaxation's first steps, and DFT finished it. No distortion of lower symmetry was looked for, except any that an order of spins or orbitals brings, so the crystal may be unstable against one.", "The hull is built from a list of measured and predicted phases of these elements, in the same method. Most of those were relaxed by a learned potential and then loosely by DFT, which in a few left the potential's cell as it was.", "A label such as Li1 counts that element's sites, in the structure's order.", "The formation energy is relative to bcc Cs, bcc Li, α-Ga and trigonal Se.", "Our list of phases has no other structure of this formula, so none was compared.", "The gap in r²SCAN+rVV10 is typically 20 to 30% too narrow, by our tests."], "values": {"formation_energy_eV_per_atom": -1.393, "energy_above_hull_meV_per_atom": 0, "cohesive_energy_eV_per_atom": 3.42, "band_gap_eV": 3.23, "gap_is_direct": false, "least_direct_gap_eV": 3.29, "density_g_per_cm3": 4.28, "volume_Å3_per_atom": 26.08, "magnetic_order": "none", "dimensions_of_bonding": 3, "is_polar": false, "nearest_neighbours_Å": {"Ga–Se": 2.43, "Li–Se": 2.57, "Cs–Se": 3.7}, "neighbours": {"Cs": "8 Se at 3.70 to 3.78 Å [CsSe₈ cube]", "Li1": "4 Se at 2.57 Å, 2 Li at 2.93 Å and 2 Ga at 3.02 Å [LiSe₄ tetrahedron, angles 102 to 115°]", "Li2": "4 Se (2 at 2.57 and 2 at 2.60 Å), 3 Li (1 at 2.93 and 2 at 3.02 Å) and 1 Ga at 3.09 Å [LiSe₄ tetrahedron, angles 100 to 115°]", "Ga": "4 Se at 2.43 Å and 4 Li (2 at 3.02 and 2 at 3.09 Å) [GaSe₄ tetrahedron]", "Se": "1 Ga at 2.43 Å, 3 Li (2 at 2.57 and 1 at 2.60 Å) and 4 Cs at 3.70 to 3.78 Å"}, "lowest_mixture_of_other_formulas": [{"formula": "Li2Se", "space_group": "Fm-3m", "share_of_atoms": 0.45, "formation_energy_eV_per_atom": -1.42, "structure_is_from": "the Materials Project"}, {"formula": "Cs3GaSe3", "space_group": "P2_1/c", "share_of_atoms": 0.35, "formation_energy_eV_per_atom": -1.312, "structure_is_from": "the Materials Project"}, {"formula": "CsGaSe2", "space_group": "C2/c", "share_of_atoms": 0.2, "formation_energy_eV_per_atom": -1.182, "structure_is_from": "Alexandria"}], "energy_above_that_mixture_meV_per_atom": -58}, "structure": {"cell": {"a": 6.039, "b": 12.037, "c": 14.352}, "sites": [["Cs", "8j", 0.2369, 0.1266, 0], ["Li", "4a", 0, 0, 0.25], ["Li", "8g", 0, 0.2434, 0.25], ["Ga", "4b", 0.5, 0, 0.25], ["Se", "16k", 0.2313, 0.381, 0.154]], "relaxed_in": "r²SCAN+rVV10", "before_relaxation": {"source": "a guess, made by putting other elements into another crystal's structure, and relaxing or resizing it with learned potentials", "space_group": "Ibam", "cell": {"a": 6.087, "b": 12.131, "c": 14.523}, "sites": [["Cs", "8j", 0.2378, 0.1253, 0], ["Li", "4a", 0, 0, 0.25], ["Li", "8g", 0, 0.2421, 0.25], ["Ga", "4b", 0.5, 0, 0.25], ["Se", "16k", 0.2299, 0.3813, 0.1551]]}}, "notes_on_the_results": {"notes": ["Through its 4 Se, Li1 shares edges with 2 Li and 2 Ga, and corners with 4 Li (Li–Se–Li 115°). Through its 4 Se, Li2 shares edges with 3 Li and 1 Ga, and corners with 2 Li (Li–Se–Li 115°) and 2 Ga. Through its 4 Se, Ga shares edges with 4 Li, and corners with 4 Li. That count leaves out Cs.", "The relaxed crystal is itself among the listed phases, one built by analogy with a form of Cs₂Li₃GaO₄.", "No moments survive from a start with parallel spins.", "The band gap is indirect, from the zone-boundary point k = (0, 0, 1) to Γ. The least direct gap lies at Γ. Here k is in the reciprocal axes of the conventional cell."], "on_the_method": {"known_error": "On compounds with a large volume per atom in our tests, it missed measured formation enthalpies by 0.06 eV per atom and volumes by 1.7% on average. Its competing phases and elements may have used any of our builds. Put on one zero, their energies agreed within 0.13 meV per atom in nine of ten, but about one magnetic run in fifty ended in another state."}}, "run_times": {"relaxation_and_ground_state": ["The learned potential PET-MAD, first guess at the structure, which DFT may not use (20 atoms): 8 s on 4 vCPUs (AMD EPYC).", "r²SCAN+rVV10 single point, 2 runs (20 atoms): 13 s (81 k-points) and 15 s (24 k-points, spin-polarised) on 16 vCPUs (Intel Xeon).", "r²SCAN+rVV10 relaxation (20 atoms, 24 k-points, 5 steps): 11 s on 16 vCPUs (Intel Xeon).", "r²SCAN+rVV10 single point with band energies, 2 runs (20 atoms, 24 k-points): 18 s (bands at 16 k-points) and 23 s (bands at 59 k-points) on 16 vCPUs (Intel Xeon).", "r²SCAN+rVV10 single point with band energies (20 atoms, 24 k-points, bands at 8 k-points): 25 s on 4 vCPUs (Intel Xeon).", "Together these used 24 vCPU-minutes."]}}